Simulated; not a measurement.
{"formula": "CrNpMoO6", "space_group": "P-31c", "property": "magnetic ground state among collinear orders", "method": {"name": "r²SCAN+U (U = 1 eV on Cr, 1 eV on Np and 2.7 eV on Mo)", "program": "dft", "known_error": "On oxides and halides with a U in our tests, it told rightly whether a magnet has a net moment or is an antiferromagnet in 158 of 184, missed measured ordered moments by 0.3 μB on average, and gave an order to 10 of 11 that really have none."}, "notes": ["The moments are spins alone, and a site's is that within a sphere whose radius is about 0.4 of its atom's shortest bond. That holds only a third to three quarters of a 4d or 5d ion's spin.", "The values with spin–orbit coupling rest on a further run, with no atom moved and the spins started along c. All the others leave it out. A small change in an actinide's spin doesn't show that the coupling matters little.", "The moments on neptunium are the spins alone, without the orbital moment, which opposes the spin and is usually as large or larger. The real moments on neptunium, and their order, may be quite different, or they may vanish.", "The gap in r²SCAN+U may be too narrow, but a U on Mo or W can also open a gap in a crystal that is really a metal."], "caution": "Some of these results are doubtful; see the notes after them.", "values": {"magnetic_order": "ferromagnetic", "kind_of_order_is_decided_in_this_method": true, "net_moment_μB_per_formula_unit": 7.0, "magnetisation_T": 0.77, "site_moments_μB": {"Cr": 2.39, "Np": 1.48, "Mo": 1.73, "O": -0.07}, "with_spin_orbit": {"sizes_of_spin_moments_μB": {"Cr": 2.39, "Np": 1.35, "Mo": 1.73}, "net_spin_moment_μB_per_formula_unit": 6.92}, "without_it_on_the_same_k_points": {"sizes_of_spin_moments_μB": {"Cr": 2.39, "Np": 1.48, "Mo": 1.73}, "net_spin_moment_μB_per_formula_unit": 7.0}, "list_of_orders": [{"order": "parallel spins", "energy_meV_per_magnetic_atom": 0}, {"order": "spins opposed in none of the Cr–Np pairs at 3.02 Å, half of the Cr–Mo pairs at 3.76 Å and none of the Mo–Mo pairs at 4.49 Å", "energy_meV_per_magnetic_atom": 32}, {"order": "spins opposed in 1/3 of the Cr–Np pairs at 3.02 Å, 1/3 of the Cr–Mo pairs at 3.76 Å and none of the Mo–Mo pairs at 4.49 Å", "energy_meV_per_magnetic_atom": 32}, {"order": "Cr opposed to Np and Mo (spins opposed in all of the Cr–Np pairs at 3.02 Å, all of the Cr–Mo pairs at 3.76 Å and none of the Mo–Mo pairs at 4.49 Å)", "energy_meV_per_magnetic_atom": 43}, {"order": "Cr and Np opposed to Mo (spins opposed in none of the Cr–Np pairs at 3.02 Å, all of the Cr–Mo pairs at 3.76 Å and none of the Mo–Mo pairs at 4.49 Å) (1.0 μB on Np)", "energy_meV_per_magnetic_atom": 64}]}, "structure": {"cell": {"a": 5.232, "c": 8.985}, "sites": [["Cr", "2c", "1/3", "2/3", 0.25], ["Np", "2d", "2/3", "1/3", 0.25], ["Mo", "2b", 0, 0, 0], ["O", "12i", 0.0149, 0.347, 0.1307]], "relaxed_in": "r²SCAN+U (U = 1 eV on Cr, 1 eV on Np and 2.7 eV on Mo)", "starting_structure": "a calculated one from the Alexandria database"}, "ground_state": {"method": "r²SCAN+U", "program": "dft", "energy_above_hull_meV_per_atom": 181}, "notes_on_the_results": {"notes": ["By their coarse meshes of k-points, the list's energies can be several meV off.", "This is the lowest state found from 15 collinear starts. The list's distances and energies, per Cr or Np or Mo atom, are from rougher runs with fewer k-points, on the structure relaxed from parallel spins. With the two compared states relaxed and with the full k-points, the best other state lies 29 meV per Cr or Np or Mo atom higher. The list leaves out further states, from +35 up.", "The electrons with a U may settle in several states, and this is the lowest that a search found in this cell."]}}